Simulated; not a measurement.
{"material": "amorphous SiO₂/largely crystalline HfO₂ with an oxide layer of 75% Ti and 25% In", "family": "dipole layers between amorphous silica and largely crystalline hafnia", "design": {"dopant": "In", "codopant": "Ti", "share": 75}, "added_cations_1e14_per_cm2": {"In": 1.81, "Ti": 5.44}, "method": "Learned potentials made this structure. NEP89 quenched the two films, and PET-MAD relaxed them, and then, with every mass set to 25 u, melted the middle of the stack at 5000 K, held it at 3200 K for 4.5 ps, cooled it to 1400 K in 9 ps and then to 100 K, and relaxed it. r²SCAN at 500 eV (PAW, Γ point, dipole correction) then relaxed it for up to 12 steps, towards 0.12 eV/Å. Atoms tagged 0 stayed where the potentials put them, and those tagged 2 moved as one body. The undoped stacks' and crystalline oxides' values were calculated beforehand in the DFT code, with the same PAW files. A threshold shift is the vacuum step of a blank, which is the same stack with a layer of HfO₂, less this stack's.", "check_against_measurements": "This method missed its check: for six elements, differences between mean shifts were 0.32 V off, where 0.25 was allowed and predicting no change gives 0.44. That supports a large change's direction, and not its size. The other quantities are unchecked. No measured shift was compared for In. Measured with Ti alone, in other stacks: about +0.25 V for 1 nm of its oxide (Maeng et al., Applied Physics Letters 96, 082905, 2010).", "limits": "There is no silicon channel, gate metal or fixed charge, and the layer was put at the interface by hand. The potentials have no explicit long-range electrostatics. PET-MAD's energies favour large dipoles more than r²SCAN's do, so it probably exaggerates differences between layers. The slab's free faces can set its gap. The melt's height is fixed by an assumed volume for each oxide, which the added thickness mostly repeats.", "note": "This is one small glass. Its step scatters from glass to glass by 0.6 to 1.2 V, depending on the layer, so only the mean of many is a prediction. A state's shares are as the DFT code divides it among the atoms, and another division would give other shares.", "zero_of_the_shifts": "The blank only adds HfO₂ to HfO₂, which should shift nothing, yet its vacuum step lies 0.26 ± 0.05 V from that of the stack with no layer, for an unknown cause. So the zero of these shifts is unsure by about that much, and those from the blank were mostly more negative than the measured ones. This layer's mean shift is negative from the blank and positive from the stack with no layer, so the calculation doesn't show which way it moves a threshold.", "threshold_shift_of_all_cells_V": {"mean": -0.133, "standard_error": 0.06, "cells": 127, "mean_from_the_stack_with_no_layer": 0.128}, "r2SCAN": {"vacuum_step_hafnia_less_silica_eV": -1.03, "slab_gap_eV": 2.938, "highest_filled_state_shares": {"O": 0.96, "Si": 0.0, "Hf": 0.04, "In": 0.0, "Ti": 0.0}, "lowest_empty_state_shares": {"O": 0.21, "Si": 0.01, "Hf": 0.02, "In": 0.02, "Ti": 0.74}, "threshold_shift_V": -0.259, "largest_force_left_eV_per_angstrom": 0.09, "dopants": {"In": {"effective_coordination_number": 4.37, "oxygen_bond_angstrom": 2.085, "share_of_its_oxygens_on_Si": 0.22, "share_of_its_oxygens_on_Hf": 0.78}, "Ti": {"effective_coordination_number": 4.63, "oxygen_bond_angstrom": 1.886, "share_of_its_oxygens_on_Si": 0.15, "share_of_its_oxygens_on_Hf": 0.81}}, "Si_O_Si_bridges": 45, "oxygens_on_one_Si": 6, "O_O_bonds": 0}, "structure_from_the_learned_potentials": {"cell_angstrom": [10.5, 10.5, 29.0], "elements": "O O O Si O Si Si Si Si O O O Si O O Si O O Si O Si O O Si O Si O Si O Si O O O O O Si O O Si O Si O O O O O O Si O O O O O O O Si O Si Si Si Si O Si O O O O O Si O O O O Hf O Hf Hf O O O O O O O O O Hf Hf O O O Hf O Hf O O O O Hf O Hf O O O Hf O Hf Hf O O O O Hf Hf Hf O Hf Hf O Hf O O O Hf Hf Hf O O O Hf O Hf O O O O O O O O Hf O O O O O O O O O In O O O Ti O In Ti Ti O Ti Ti O Ti O O O", "tags": "10100111100101111100001100001000111111010101001000010001111010110101010022122122122221112121112222212211211121221221111211112212122111212111122211111111111111111111111", "positions_angstrom": [[2.775, 5.224, 10.283], [8.64, 5.703, 7.607], [2.266, 9.788, 9.18], [5.654, 4.928, 6.797], [6.681, 10.021, 8.906], [5.94, 0.937, 9.166], [10.416, 5.197, 11.838], [2.537, 6.375, 11.423], [1.52, 4.775, 9.35], [6.353, 4.644, 8.243], [8.553, 8.902, 7.488], [2.003, 2.573, 12.411], [1.719, 0.686, 8.588], [6.613, 3.477, 12.448], [9.271, 6.353, 11.6], [9.245, 0.153, 11.569], [4.623, 0.489, 9.992], [0.305, 0.589, 11.896], [2.967, 1.622, 6.018], [2.766, 3.223, 5.707], [8.082, 9.222, 8.986], [2.188, 3.916, 8.076], [8.043, 7.737, 9.645], [1.735, 1.265, 11.51], [8.873, 7.211, 5.459], [7.969, 4.474, 8.453], [9.904, 9.843, 5.447], [2.728, 4.519, 6.661], [9.868, 4.243, 13.058], [0.227, 0.651, 5.988], [0.451, 7.987, 6.829], [4.494, 1.259, 5.525], [4.091, 4.219, 13.304], [9.028, 10.11, 10.036], [8.072, 4.955, 9.99], [2.906, 8.329, 9.408], [1.584, 1.614, 9.914], [6.477, 6.791, 11.34], [8.563, 2.838, 6.066], [2.992, 0.271, 11.93], [8.208, 5.837, 6.036], [6.696, 2.043, 10.083], [2.876, 1.287, 7.613], [5.607, 1.124, 12.305], [8.455, 3.114, 7.679], [5.592, 3.574, 5.931], [1.302, 5.905, 12.364], [9.53, 8.482, 6.275], [0.432, 0.506, 7.604], [6.58, 5.996, 5.988], [1.726, 0.815, 5.326], [2.034, 7.717, 10.636], [4.114, 5.325, 6.922], [0.811, 6.047, 8.615], [7.326, 1.817, 5.65], [7.948, 6.473, 10.651], [5.16, 9.129, 11.978], [4.577, 0.097, 11.581], [5.082, 7.648, 11.296], [1.43, 6.865, 7.363], [6.826, 2.07, 11.714], [1.761, 5.754, 6.212], [9.098, 4.529, 14.463], [0.351, 4.356, 10.46], [8.563, 4.352, 5.38], [3.964, 6.756, 12.09], [5.712, 1.647, 7.764], [4.47, 8.03, 9.812], [5.797, 2.002, 6.193], [8.952, 9.608, 12.762], [2.737, 7.598, 7.993], [9.898, 2.016, 5.684], [8.295, 3.031, 21.86], [9.769, 10.03, 23.245], [0.266, 9.836, 18.356], [9.77, 3.03, 23.245], [1.931, 8.28, 22.142], [1.81, 8.186, 20.038], [0.564, 4.778, 23.612], [3.044, 6.53, 21.857], [3.961, 6.652, 17.172], [5.765, 6.532, 21.663], [8.623, 1.282, 23.673], [3.372, 4.78, 23.671], [8.293, 6.533, 21.861], [9.968, 1.478, 15.818], [4.679, 1.627, 16.831], [8.256, 2.552, 16.448], [0.564, 8.281, 23.616], [1.822, 3.972, 15.015], [5.764, 10.03, 21.664], [2.283, 9.949, 19.108], [2.868, 0.753, 17.43], [8.071, 6.525, 19.298], [0.518, 3.03, 21.657], [5.813, 1.28, 23.62], [3.047, 3.03, 21.857], [8.624, 8.282, 23.674], [4.518, 3.029, 23.247], [5.594, 10.348, 17.426], [7.182, 1.282, 22.149], [3.371, 1.281, 23.67], [0.999, 2.954, 17.981], [7.219, 4.785, 20.106], [7.183, 4.781, 22.147], [9.714, 5.269, 19.572], [4.334, 8.548, 17.055], [10.243, 3.246, 19.572], [0.515, 10.029, 21.658], [3.525, 3.349, 17.176], [0.516, 6.531, 21.658], [8.625, 4.783, 23.672], [5.998, 10.102, 19.488], [7.18, 8.282, 22.15], [1.934, 4.779, 22.142], [2.274, 8.871, 17.244], [4.912, 4.991, 17.271], [6.416, 3.088, 19.392], [8.512, 3.033, 18.397], [4.515, 10.03, 23.248], [9.705, 7.869, 19.776], [7.314, 0.893, 15.733], [8.746, 6.074, 14.612], [0.039, 8.3, 17.041], [1.932, 1.281, 22.141], [9.769, 6.531, 23.245], [7.093, 8.398, 20.0], [5.813, 4.78, 23.617], [7.759, 3.58, 14.75], [4.516, 6.529, 23.247], [5.768, 3.03, 21.663], [9.33, 9.988, 19.804], [0.826, 9.249, 15.268], [6.234, 2.965, 17.262], [3.371, 8.28, 23.669], [3.885, 9.734, 15.39], [0.564, 1.281, 23.613], [7.041, 1.238, 20.094], [9.8, 1.34, 19.992], [2.15, 1.315, 19.999], [3.001, 3.052, 19.144], [3.043, 10.031, 21.858], [8.292, 10.031, 21.861], [5.812, 8.28, 23.622], [1.748, 4.576, 19.956], [4.698, 2.4, 14.882], [0.907, 6.698, 17.861], [4.205, 9.167, 19.079], [5.745, 5.156, 15.351], [4.734, 1.715, 19.043], [9.725, 10.355, 14.461], [7.924, 10.101, 18.317], [8.322, 1.459, 11.927], [2.002, 1.503, 15.069], [2.904, 2.998, 13.957], [4.672, 4.281, 19.226], [7.394, 6.583, 16.008], [2.283, 10.286, 15.833], [7.336, 9.798, 16.579], [8.815, 7.177, 17.487], [0.681, 6.588, 19.617], [5.671, 3.811, 14.049], [8.878, 9.089, 15.894], [0.917, 2.814, 16.102], [6.231, 8.291, 16.162], [9.869, 3.955, 15.838], [6.656, 5.85, 17.867]]}, "structure_after_r2SCAN": {"cell_angstrom": [10.5, 10.5, 29.0], "elements": "O O O Si O Si Si Si Si O O O Si O O Si O O Si O Si O O Si O Si O Si O Si O O O O O Si O O Si O Si O O O O O O Si O O O O O O O Si O Si Si Si Si O Si O O O O O Si O O O O Hf O Hf Hf O O O O O O O O O Hf Hf O O O Hf O Hf O O O O Hf O Hf O O O Hf O Hf Hf O O O O Hf Hf Hf O Hf Hf O Hf O O O Hf Hf Hf O O O Hf O Hf O O O O O O O O Hf O O O O O O O O O In O O O Ti O In Ti Ti O Ti Ti O Ti O O O", "tags": "10100111100101111100001100001000111111010101001000010001111010110101010022122122122221112121112222212211211121221221111211112212122111212111122211111111111111111111111", "positions_angstrom": [[2.791, 5.245, 10.26], [8.64, 5.703, 7.607], [2.276, 9.789, 9.179], [5.654, 4.928, 6.797], [6.681, 10.021, 8.906], [5.953, 0.936, 9.152], [10.434, 5.156, 11.788], [2.542, 6.376, 11.417], [1.536, 4.779, 9.335], [6.353, 4.644, 8.243], [8.553, 8.902, 7.488], [1.961, 2.551, 12.361], [1.719, 0.686, 8.588], [6.691, 3.487, 12.312], [9.296, 6.326, 11.581], [9.281, 0.113, 11.502], [4.642, 0.508, 9.994], [0.358, 0.457, 11.897], [2.967, 1.622, 6.018], [2.766, 3.223, 5.707], [8.082, 9.222, 8.986], [2.188, 3.916, 8.076], [8.042, 7.749, 9.669], [1.75, 1.215, 11.5], [8.873, 7.211, 5.459], [7.969, 4.474, 8.453], [9.904, 9.843, 5.447], [2.728, 4.519, 6.661], [9.904, 4.111, 12.93], [0.227, 0.651, 5.988], [0.451, 7.987, 6.829], [4.494, 1.259, 5.525], [4.113, 4.134, 13.17], [9.071, 10.124, 9.96], [8.072, 4.955, 9.985], [2.91, 8.328, 9.407], [1.562, 1.591, 9.919], [6.482, 6.776, 11.346], [8.563, 2.838, 6.066], [3.052, 0.286, 11.94], [8.208, 5.837, 6.036], [6.769, 2.026, 10.025], [2.876, 1.287, 7.613], [5.719, 1.106, 12.26], [8.455, 3.114, 7.679], [5.592, 3.574, 5.931], [1.307, 5.876, 12.34], [9.53, 8.482, 6.275], [0.432, 0.506, 7.604], [6.58, 5.996, 5.988], [1.726, 0.815, 5.326], [2.041, 7.723, 10.639], [4.114, 5.325, 6.922], [0.811, 6.047, 8.615], [7.326, 1.817, 5.65], [7.958, 6.468, 10.656], [5.192, 9.125, 11.967], [4.635, 0.103, 11.575], [5.091, 7.639, 11.299], [1.43, 6.865, 7.363], [6.923, 2.056, 11.642], [1.761, 5.754, 6.212], [9.116, 4.367, 14.322], [0.37, 4.331, 10.414], [8.563, 4.352, 5.38], [3.962, 6.764, 12.099], [5.712, 1.647, 7.764], [4.473, 8.022, 9.818], [5.797, 2.002, 6.193], [8.884, 9.533, 12.627], [2.737, 7.598, 7.993], [9.898, 2.016, 5.684], [8.397, 2.742, 21.652], [9.871, 9.741, 23.036], [0.336, 9.567, 18.162], [9.872, 2.741, 23.036], [2.033, 7.991, 21.933], [1.916, 7.906, 19.826], [0.666, 4.489, 23.404], [3.146, 6.241, 21.648], [4.04, 6.462, 16.963], [5.867, 6.243, 21.454], [8.725, 0.993, 23.465], [3.474, 4.491, 23.462], [8.395, 6.244, 21.652], [10.03, 1.31, 15.638], [4.742, 1.41, 16.635], [8.298, 2.348, 16.271], [0.666, 7.992, 23.407], [1.89, 3.874, 14.941], [5.866, 9.742, 21.455], [2.345, 9.679, 18.903], [2.947, 0.53, 17.268], [8.182, 6.248, 19.112], [0.62, 2.741, 21.448], [5.915, 0.991, 23.411], [3.149, 2.742, 21.648], [8.726, 7.994, 23.465], [4.62, 2.74, 23.038], [5.675, 10.138, 17.22], [7.284, 0.993, 21.94], [3.473, 0.992, 23.462], [1.076, 2.694, 17.804], [7.336, 4.499, 19.903], [7.285, 4.492, 21.938], [9.826, 4.995, 19.355], [4.386, 8.358, 16.822], [10.321, 2.96, 19.387], [0.617, 9.74, 21.449], [3.614, 3.132, 17.011], [0.618, 6.242, 21.45], [8.727, 4.494, 23.464], [6.083, 9.824, 19.278], [7.282, 7.993, 21.942], [2.036, 4.49, 21.933], [2.342, 8.658, 17.012], [4.971, 4.798, 17.15], [6.506, 2.816, 19.203], [8.595, 2.764, 18.221], [4.617, 9.741, 23.039], [9.821, 7.592, 19.569], [7.411, 0.686, 15.519], [8.765, 5.912, 14.431], [0.118, 8.04, 16.827], [2.034, 0.992, 21.932], [9.871, 6.242, 23.036], [7.209, 8.133, 19.792], [5.915, 4.491, 23.409], [7.788, 3.412, 14.604], [4.618, 6.24, 23.039], [5.87, 2.741, 21.454], [9.389, 9.707, 19.599], [0.879, 9.092, 15.081], [6.31, 2.732, 17.075], [3.473, 7.991, 23.46], [3.96, 9.649, 15.192], [0.666, 0.992, 23.404], [7.132, 0.946, 19.883], [9.875, 1.052, 19.798], [2.237, 1.037, 19.8], [3.097, 2.779, 18.963], [3.145, 9.742, 21.649], [8.394, 9.742, 21.652], [5.914, 7.991, 23.414], [1.852, 4.302, 19.759], [4.739, 2.282, 14.71], [1.002, 6.449, 17.643], [4.28, 8.931, 18.841], [5.782, 4.994, 15.211], [4.823, 1.469, 18.844], [9.759, 10.174, 14.32], [7.995, 9.826, 18.1], [8.42, 1.46, 11.866], [2.067, 1.385, 14.944], [2.951, 2.916, 13.865], [4.766, 4.027, 19.066], [7.436, 6.394, 15.846], [2.335, 10.132, 15.648], [7.397, 9.586, 16.362], [8.907, 6.91, 17.296], [0.798, 6.31, 19.4], [5.702, 3.704, 13.899], [8.944, 8.843, 15.713], [0.947, 2.655, 15.946], [6.279, 8.093, 15.947], [9.898, 3.797, 15.688], [6.736, 5.618, 17.704]]}, "run_times": ["melt and quench of 2 cells with the learned potential PET-MAD, 64 runs (167 atoms): 2,274 to 6,223 s each on 4 vCPUs (AMD EPYC, Intel Xeon).", "r²SCAN relaxation, 128 runs (167 atoms): 106 to 886 s each on 16 vCPUs (AMD EPYC, Intel Xeon).", "HSE06 single point, 4 runs (167 atoms): 436 to 831 s each on 16 vCPUs (AMD EPYC, Intel Xeon)."]}